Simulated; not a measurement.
{"formula": "Hf2Fe5SiB2", "space_group": "P4/mbm", "property": "magnetic ground state among collinear orders", "method": {"name": "r²SCAN", "program": "dft", "known_error": "On metals of V to Ni other than oxides and halides in our tests, it told rightly whether a magnet has a net moment or is an antiferromagnet in 82 of 96, made strong magnets' net moments 14% too large on average, and gave moments to 13 of 22 that have no magnetic order. Its competing phases and elements may have used any of our builds. Put on one zero, their energies agreed within 0.13 meV per atom in nine of ten, but about one magnetic run in fifty ended in another state."}, "notes": ["The moments are spins alone, and a site's is that within a sphere whose radius is about 0.4 of its atom's shortest bond.", "A label such as Fe1 counts that element's sites, in the structure's order.", "The values with spin–orbit coupling rest on a further run, with no atom moved and the spins started along c. All the others leave it out.", "Moments that are too large can reverse the polarisation's sign, as they do in iron.", "r²SCAN puts the magnetic metals Cr, Fe and Co too low in energy beside many of their compounds, so one that has been made can seem unstable, most of all where that element is among its competing phases.", "In our tests r²SCAN made most magnetic metals' net moments too large, a few by over half. A weak moment can be several times too large, and even a large one may not be real."], "caution": "Some of these results are doubtful; see the notes after them.", "structure": {"cell": {"a": 8.622, "c": 3.028}, "sites": [["Hf", "4g", 0.1771, 0.6771, 0], ["Fe", "2c", 0, 0.5, 0.5], ["Fe", "8j", 0.0653, 0.2165, 0.5], ["Si", "2a", 0, 0, 0], ["B", "4g", 0.38, 0.88, 0]], "relaxed_in": "r²SCAN", "starting_structure": "a calculated one from the Alexandria database"}, "values": {"magnetic_order": "ferrimagnetic", "kind_of_order_is_decided_in_this_method": false, "net_moment_μB_per_formula_unit": 2.48, "magnetisation_T": 0.26, "site_moments_μB": {"Hf": -0.08, "Fe1": 1.09, "Fe2": [1.54, -0.62], "B": -0.05}, "spin_polarisation_at_fermi_level_percent": -48, "with_spin_orbit": {"sizes_of_spin_moments_μB": {"Fe": {"from": 0.62, "to": 1.54}}, "net_spin_moment_μB_per_formula_unit": 2.48}, "without_it_on_the_same_k_points": {"sizes_of_spin_moments_μB": {"Fe": {"from": 0.62, "to": 1.55}}, "net_spin_moment_μB_per_formula_unit": 2.48}, "list_of_orders": [{"order": "the ground state's order (spins opposed in half of the Fe1–Fe2 pairs at 2.51 Å and all of the Fe2–Fe2 pairs at 2.76 Å)", "energy_meV_per_magnetic_atom": -11.0}, {"order": "parallel spins (0.8 μB on Fe)", "energy_meV_per_magnetic_atom": 0}, {"order": "spins opposed in all of the Fe1–Fe2 pairs at 2.51 Å and none of the Fe2–Fe2 pairs at 2.76 Å", "energy_meV_per_magnetic_atom": 4.5}]}, "ground_state": {"method": "r²SCAN", "program": "dft", "energy_above_hull_meV_per_atom": 181}, "notes_on_the_results": {"notes": ["By their coarse meshes of k-points, the list's energies can be several meV off.", "The polarisation is averaged over about 0.1 eV, and is negative since it favours the minority spin.", "The magnetic order is undecided, since the lowest states are too close to rank with confidence. One of them has opposed spins and no net moment, and the values are for another. Spins are opposed in half of the Fe1–Fe2 pairs at 2.51 Å and in all of the Fe2–Fe2 pairs at 2.66 Å.", "This is the lowest state found from 90 collinear starts. The list's distances and energies, per Fe, are from rougher runs with fewer k-points, on one structure close to the final one. With the two compared states relaxed and with the full k-points, this state lies 15.8 meV per Fe below parallel spins. The list leaves out further states, from +6.1 up.", "In its magnetic order, a distortion strains the crystal by up to 0.9% and shifts atoms by up to 0.04 Å, which is averaged out in the structure that is given."]}}